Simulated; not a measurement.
{"formula": "NbO2", "space_group": "P4_2/mnm", "property": "surface energy and work function", "of": {"face": "(0 0 1)", "termination": "NbO2, with NbO2 at 1.45 Å beneath it as cut"}, "method": {"name": "r²SCAN on a slab", "program": "dft", "known_error": "In our r²SCAN tests, work functions were 0.2 eV too low on average and up to 0.7 (37 faces of 16 crystals), and five elements' mean surface energies within 21% of measurement; compounds' are untested."}, "notes": ["The slab was started in the crystal's magnetic order, and no other was tried at the face.", "The surface stress is rough: in our test on one face of a metal, it went from 0.8 to 1.9 N/m with the mesh and the thickness.", "The cut breaks 16.4 Nb–O (2.07 Å) bonds per nm², for the two new faces together.", "The slab is bare and stoichiometric. A learned potential (PET-OMat) chose its cut and starting positions, from which r²SCAN relaxed it, with its middle held. A reconstruction may have been missed, and no other thickness was tried.", "The remaining notes are on the crystal's structure and ground state.", "A real form can lie above another if it is made at high pressure or temperature. DFT can also misrank two forms, as r²SCAN puts rutile above anatase, and hcp Co above bcc."], "structure": {"cell": {"a": 4.94, "c": 2.895}, "sites": [["Nb", "2a", 0, 0, 0], ["O", "4f", 0.2873, 0.2873, 0]], "relaxed_in": "r²SCAN", "starting_structure": "a calculated one from the Materials Project", "slab": {"atoms": 24, "thickness_A": 11.6, "surface_cell": {"a": 4.94, "b": 4.94, "gamma": 90.0}}}, "values": {"surface_energy_J_per_m2": 1.4, "work_function_eV": 3.3, "tensile_surface_stress_averaged_over_directions_N_per_m": 2.1, "outer_atoms_move_out_from_slab_middle_A": {"Nb": -0.29, "O": 0.02}}, "ground_state": {"method": "r²SCAN", "program": "dft", "energy_above_hull_meV_per_atom": 51, "magnetic_order": "none"}, "notes_on_the_results": {"notes": ["Another cut of this face gives 1.28 J/m².", "The remaining notes are on the crystal's structure and ground state.", "The crystal lies 51 meV per atom above another structure of this formula, one from the Materials Project in space group I4_1/a."]}, "run_times": {"this_property": ["The learned potential PET-OMat, first guess at the structure, which DFT may not use (6 atoms): 8 s on 4 vCPUs (AMD EPYC).", "The learned potential PET-OMat, screening and relaxations of candidate slabs, 3 runs (at most 96 atoms): from 51 s (1 face) to 3.3 min (12 faces) on 16 vCPUs (AMD EPYC), summing to 5.0 min.", "r²SCAN relaxation in a fixed cell, 4 runs (spin-polarised, cell with vacuum): from 33 s (24 atoms, 64 k-points, 5 steps) to 1.9 min (48 atoms, 36 k-points, 7 steps) on 16 vCPUs (AMD EPYC), summing to 4.0 min.", "r²SCAN single point, 12 runs (spin-polarised): from 8 s (6 atoms, 2,783 k-points) to 1.8 min (48 atoms, 64 k-points, cell with vacuum) on 16 vCPUs (AMD EPYC), summing to 5.3 min.", "Together these used 3.9 vCPU-hours.", "These runs were for 4 cuts of its faces together."]}}